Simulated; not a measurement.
{"formula": "FeAl", "space_group": "P4/mmm", "property": "surface energy and work function", "of": {"face": "(1 0 0)", "terminations": ["Fe, with Al at 1.53 Å beneath it as cut", "Al, with Fe at 1.53 Å beneath it as cut"]}, "method": {"name": "r²SCAN on a slab", "program": "dft", "known_error": "In our r²SCAN tests on four faces of Fe and Ni, work functions were 0.25 to 1.0 eV too low, and Fe's mean surface energy matched measurement; other magnets' are untested."}, "notes": ["The slab was started in the crystal's magnetic order, and no other was tried at the face.", "The surface stress is rough: in our test on one face of a metal, it went from 0.8 to 1.9 N/m with the mesh and the thickness.", "The moments are sizes, for each element's outermost atoms, however deep those lie. Each is within a sphere whose radius is about 0.4 of its atom's shortest bond, so a change in that bond at the face changes the value by that alone.", "The cut breaks 48.3 Fe–Al (2.55 Å) bonds per nm², for the two new faces together.", "The slab's two sides differ, so its energy and stress are their means, and any pair of numbers is in the order of the terminations.", "The slab is bare and stoichiometric. A learned potential (PET-OMat) chose its cut and starting positions, from which r²SCAN relaxed it, with its middle held. A reconstruction may have been missed, and no other thickness was tried.", "The remaining notes are on the crystal's structure and ground state.", "A real form can lie above another if it is made at high pressure or temperature. DFT can also misrank two forms, as r²SCAN puts rutile above anatase, and hcp Co above bcc.", "r²SCAN puts the magnetic metals Cr, Fe and Co too low in energy beside many of their compounds, so one that has been made can seem unstable, most of all where that element is among its competing phases.", "r²SCAN can give a metal moments that are too large, or that the real one lacks, and can choose the wrong order."], "structure": {"cell": {"a": 3.052, "c": 2.711}, "sites": [["Fe", "1a", 0, 0, 0], ["Al", "1d", 0.5, 0.5, 0.5]], "relaxed_in": "r²SCAN", "starting_structure": "a measured one from the Crystallography Open Database", "slab": {"atoms": 16, "thickness_A": 12.2, "surface_cell": {"a": 2.71, "b": 6.1, "gamma": 90.0}}}, "values": {"mean_surface_energy_J_per_m2": 2.27, "work_function_eV": [4.15, 3.96], "mean_tensile_surface_stress_averaged_over_directions_N_per_m": 2.1, "outer_atoms_move_out_from_slab_middle_A": [{"Fe": 0.07}, {"Al": -0.1}], "moment_within_spheres_of_topmost_atoms_μB": [{"Fe": 2.93}, {"Fe": 2.13}], "their_moment_within_spheres_in_the_crystal_μB": [{"Fe": 2.27}, {"Fe": 2.27}]}, "ground_state": {"method": "r²SCAN", "program": "dft", "energy_above_hull_meV_per_atom": 45, "magnetic_order": "antiferromagnetic"}, "notes_on_the_results": {"notes": ["Another cut of this face gives 2.25 J/m².", "The remaining notes are on the crystal's structure and ground state.", "The crystal's relaxation began in space group Pm-3m with 2 atoms in the primitive cell, and didn't keep that symmetry.", "Another structure of this formula, one built by analogy with a form of FeGa, in space group R-3m, lies 34 meV per atom below the crystal."]}, "run_times": {"this_property": ["The learned potential PET-OMat, first guess at the structure, which DFT may not use (4 atoms): 9 s on 4 vCPUs (AMD EPYC).", "The learned potential PET-OMat, screening and relaxations of candidate slabs, 3 runs (at most 96 atoms): from 25 s (1 face) to 2.7 min (12 faces) on 16 vCPUs (AMD EPYC), summing to 3.6 min.", "r²SCAN relaxation in a fixed cell, 4 runs (spin-polarised, cell with vacuum): from 2.0 min (16 atoms, 81 k-points, 5 steps) to 12 min (32 atoms, 42 k-points, 4 steps) on 16 vCPUs, summing to 22 min.", "r²SCAN single point, 5 runs (spin-polarised): from 61 s (8 atoms, 2,200 k-points) to 6.3 min (32 atoms, 100 k-points, cell with vacuum) on 16 vCPUs, summing to 13 min.", "r²SCAN single point, 3 runs (4 atoms, spin-polarised): from 33 s (4,056 k-points) to 1.9 min (3,960 k-points) on 4 vCPUs, summing to 3.7 min.", "Together these used 11 vCPU-hours.", "These runs were for 4 cuts of its faces together."]}}